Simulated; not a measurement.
{"material": "amorphous SiO₂/largely crystalline HfO₂ with an oxide layer of 75% Ce and 25% V", "family": "dipole layers between amorphous silica and largely crystalline hafnia", "design": {"dopant": "V", "codopant": "Ce", "share": 75}, "added_cations_1e14_per_cm2": {"Ce": 5.44, "V": 1.81}, "method": "Learned potentials made this structure. NEP89 quenched the two films, and PET-MAD relaxed them, and then, with every mass set to 25 u, melted the middle of the stack at 5000 K, held it at 3200 K for 4.5 ps, cooled it to 1400 K in 9 ps and then to 100 K, and relaxed it. r²SCAN at 500 eV (PAW, Γ point, dipole correction) then relaxed it for up to 12 steps, towards 0.12 eV/Å. Atoms tagged 0 stayed where the potentials put them, and those tagged 2 moved as one body. The undoped stacks' and crystalline oxides' values were calculated beforehand in the DFT code, with the same PAW files. A threshold shift is the vacuum step of a blank, which is the same stack with a layer of HfO₂, less this stack's.", "check_against_measurements": "This method missed its check: for six elements, differences between mean shifts were 0.32 V off, where 0.25 was allowed and predicting no change gives 0.44. That supports a large change's direction, and not its size. The other quantities are unchecked. No measured shift was compared for Ce. No measured shift was compared for V.", "limits": "There is no silicon channel, gate metal or fixed charge, and the layer was put at the interface by hand. The potentials have no explicit long-range electrostatics. PET-MAD's energies favour large dipoles more than r²SCAN's do, so it probably exaggerates differences between layers. The slab's free faces can set its gap. The melt's height is fixed by an assumed volume for each oxide, which the added thickness mostly repeats.", "note": "This is one small glass. Its step scatters from glass to glass by 0.6 to 1.2 V, depending on the layer, so only the mean of many is a prediction. A state's shares are as the DFT code divides it among the atoms, and another division would give other shares.", "zero_of_the_shifts": "The blank only adds HfO₂ to HfO₂, which should shift nothing, yet its vacuum step lies 0.26 ± 0.05 V from that of the stack with no layer, for an unknown cause. So the zero of these shifts is unsure by about that much, and those from the blank were mostly more negative than the measured ones.", "threshold_shift_of_all_cells_V": {"mean": -0.461, "standard_error": 0.061, "cells": 122, "mean_from_the_stack_with_no_layer": -0.198}, "r2SCAN": {"vacuum_step_hafnia_less_silica_eV": -2.022, "slab_gap_eV": 1.341, "highest_filled_state_shares": {"Si": 0.05, "O": 0.95, "Hf": 0.0, "V": 0.0, "Ce": 0.01}, "lowest_empty_state_shares": {"Si": 0.0, "O": 0.02, "Hf": 0.0, "V": 0.0, "Ce": 0.97}, "threshold_shift_V": 0.0, "largest_force_left_eV_per_angstrom": 0.691, "dopants": {"Ce": {"effective_coordination_number": 5.53, "oxygen_bond_angstrom": 2.282, "share_of_its_oxygens_on_Si": 0.52, "share_of_its_oxygens_on_Hf": 0.61}, "V": {"effective_coordination_number": 3.81, "oxygen_bond_angstrom": 1.716, "share_of_its_oxygens_on_Si": 0.25, "share_of_its_oxygens_on_Hf": 0.38}}, "Si_O_Si_bridges": 38, "oxygens_on_one_Si": 21, "O_O_bonds": 0}, "structure_from_the_learned_potentials": {"cell_angstrom": [10.5, 10.5, 30.0], "elements": "Si O Si O Si O Si Si O O O Si O Si O O O Si O O O O Si O Si O O O O Si O O O O O O Si Si Si Si Si O O O O O Si O O O O O O O O O Si O O O Si Si O O O Si O Si O O Si Si O O Hf Hf O O Hf O Hf O O O O Hf Hf O Hf O Hf O O Hf O O O O O Hf O Hf O O O O Hf O O O O Hf O O Hf O O Hf Hf O O Hf O Hf Hf O Hf O O O Hf O O O Hf O O O O O O Hf Hf O V O O Ce O Ce O O O O Ce O O O O O Ce V Ce O O Ce O O O", "tags": "0101000011111101111111011001100100101110100001111000001000010100110100101212211221211221122211122111212111112212111122111222121212212212221212221111111111111111111111111", "positions_angstrom": [[3.743, 9.258, 7.507], [5.06, 3.849, 11.012], [0.996, 9.025, 6.666], [3.628, 1.637, 11.131], [5.669, 6.847, 7.673], [3.729, 0.395, 7.721], [1.188, 6.043, 6.346], [9.689, 3.949, 6.115], [6.563, 2.938, 15.213], [9.932, 5.606, 15.553], [2.029, 0.08, 10.255], [8.724, 1.266, 9.585], [1.179, 8.235, 10.776], [1.347, 3.798, 10.91], [6.398, 7.084, 9.098], [6.394, 5.655, 15.657], [4.612, 2.959, 13.627], [8.312, 7.673, 12.627], [0.138, 4.394, 10.068], [8.901, 0.135, 10.746], [7.043, 2.87, 12.568], [1.515, 4.546, 17.268], [3.985, 4.706, 6.468], [1.11, 2.307, 11.58], [2.522, 0.943, 14.891], [5.349, 4.508, 5.542], [6.988, 3.467, 7.375], [8.9, 2.515, 10.633], [3.867, 1.079, 15.803], [10.188, 5.199, 8.78], [9.614, 4.097, 7.742], [0.885, 10.388, 12.389], [8.946, 6.193, 9.065], [3.477, 3.138, 6.706], [1.247, 7.717, 13.317], [4.702, 2.614, 8.788], [6.039, 2.232, 13.804], [6.394, 9.72, 18.315], [4.032, 2.892, 10.233], [4.295, 1.884, 7.403], [6.4, 4.238, 11.752], [2.595, 9.152, 6.358], [4.532, 5.652, 7.718], [8.241, 4.316, 5.409], [0.747, 9.041, 8.276], [2.668, 3.763, 10.005], [0.626, 8.779, 12.217], [7.764, 7.512, 11.126], [5.428, 5.81, 18.234], [8.18, 1.117, 6.371], [0.695, 7.567, 5.999], [9.844, 1.242, 8.381], [0.072, 10.287, 6.177], [0.232, 5.026, 5.528], [9.059, 0.495, 14.658], [2.716, 5.594, 5.942], [6.854, 4.629, 6.224], [5.634, 1.477, 6.591], [7.288, 1.22, 8.782], [7.104, 3.199, 18.574], [9.772, 1.103, 6.729], [8.648, 3.768, 18.305], [5.046, 8.304, 7.17], [3.22, 8.6, 8.9], [8.795, 6.227, 13.163], [7.609, 6.421, 9.968], [6.85, 6.189, 6.734], [1.788, 9.144, 9.552], [0.929, 5.877, 7.957], [10.278, 2.436, 5.931], [2.194, 0.959, 11.712], [7.044, 1.832, 7.286], [1.822, 8.938, 20.486], [3.078, 3.24, 22.578], [1.805, 6.868, 20.447], [1.829, 6.732, 24.164], [5.932, 4.987, 24.588], [5.618, 8.287, 15.774], [3.542, 10.329, 20.299], [0.682, 4.983, 24.591], [1.83, 3.234, 24.164], [4.317, 1.61, 20.992], [8.327, 3.234, 22.578], [6.967, 1.915, 20.932], [9.494, 1.001, 20.844], [9.741, 8.482, 23.06], [7.079, 3.235, 24.165], [5.467, 8.359, 18.281], [0.778, 3.27, 20.466], [0.685, 8.483, 24.585], [4.492, 8.486, 23.06], [5.606, 10.236, 22.775], [4.992, 5.012, 20.883], [0.461, 3.783, 15.781], [9.722, 3.334, 13.933], [0.684, 1.485, 24.587], [8.326, 6.738, 22.578], [1.586, 1.282, 20.305], [2.766, 1.024, 13.306], [0.009, 10.304, 16.047], [3.125, 4.988, 24.536], [5.274, 6.888, 19.961], [0.355, 6.731, 22.775], [3.187, 6.85, 19.078], [7.608, 7.33, 17.258], [5.618, 0.17, 19.408], [7.618, 0.174, 20.713], [8.709, 5.386, 18.645], [0.357, 3.235, 22.774], [3.076, 10.234, 22.576], [4.297, 3.164, 18.732], [9.742, 4.983, 23.061], [4.089, 3.834, 16.372], [9.159, 3.464, 16.757], [0.296, 10.224, 19.937], [4.474, 8.562, 20.934], [8.376, 1.488, 24.536], [1.828, 10.233, 24.161], [7.369, 9.764, 15.027], [2.031, 4.719, 19.993], [0.021, 10.484, 17.999], [9.742, 1.485, 23.06], [5.934, 1.485, 24.59], [7.078, 6.736, 24.163], [3.345, 4.96, 17.984], [3.126, 8.485, 24.535], [8.956, 6.63, 20.374], [3.126, 1.486, 24.529], [1.89, 9.968, 15.305], [8.373, 4.986, 24.533], [4.492, 4.986, 23.061], [7.122, 7.236, 20.236], [8.377, 8.485, 24.536], [8.326, 10.236, 22.579], [5.555, 3.117, 20.312], [5.606, 3.235, 22.776], [3.077, 6.735, 22.578], [5.935, 8.488, 24.587], [1.238, 1.864, 15.457], [0.353, 10.234, 22.774], [9.99, 4.983, 21.047], [4.494, 1.485, 23.059], [7.08, 10.235, 24.165], [5.605, 6.737, 22.773], [1.906, 6.07, 13.254], [6.212, 5.179, 13.055], [3.155, 10.022, 18.368], [5.329, 2.151, 17.004], [7.296, 8.411, 13.625], [4.498, 4.917, 14.589], [9.13, 8.878, 15.953], [9.561, 8.699, 12.512], [1.154, 8.098, 16.847], [7.876, 9.681, 18.985], [3.264, 8.585, 16.867], [9.594, 8.586, 20.952], [1.42, 4.976, 12.033], [9.877, 3.089, 19.161], [3.513, 6.311, 13.035], [3.738, 6.465, 16.445], [9.914, 7.024, 17.1], [6.072, 6.946, 16.812], [8.161, 4.691, 14.448], [6.365, 0.665, 13.913], [1.928, 5.023, 14.6], [9.32, 1.444, 12.443], [6.522, 0.008, 16.877], [7.324, 4.963, 10.651], [0.216, 6.998, 19.301]]}, "structure_after_r2SCAN": {"cell_angstrom": [10.5, 10.5, 30.0], "elements": "Si O Si O Si O Si Si O O O Si O Si O O O Si O O O O Si O Si O O O O Si O O O O O O Si Si Si Si Si O O O O O Si O O O O O O O O O Si O O O Si Si O O O Si O Si O O Si Si O O Hf Hf O O Hf O Hf O O O O Hf Hf O Hf O Hf O O Hf O O O O O Hf O Hf O O O O Hf O O O O Hf O O Hf O O Hf Hf O O Hf O Hf Hf O Hf O O O Hf O O O Hf O O O O O O Hf Hf O V O O Ce O Ce O O O O Ce O O O O O Ce V Ce O O Ce O O O", "tags": "0101000011111101111111011001100100101110100001111000001000010100110100101212211221211221122211122111212111112212111122111222121212212212221212221111111111111111111111111", "positions_angstrom": [[3.743, 9.258, 7.507], [5.295, 3.557, 11.114], [0.996, 9.025, 6.666], [3.691, 1.511, 11.046], [5.669, 6.847, 7.673], [3.729, 0.395, 7.721], [1.188, 6.043, 6.346], [9.689, 3.949, 6.115], [7.076, 2.818, 15.286], [10.375, 5.789, 15.179], [1.96, 0.105, 10.204], [8.731, 1.243, 9.578], [1.292, 8.195, 10.768], [1.397, 3.793, 10.934], [6.398, 7.084, 9.098], [6.4, 5.524, 15.548], [5.03, 2.821, 13.806], [8.463, 7.613, 12.545], [0.248, 4.342, 9.994], [8.942, 0.103, 10.733], [7.405, 3.034, 12.654], [1.666, 4.949, 17.16], [3.985, 4.706, 6.468], [1.167, 2.288, 11.571], [2.777, 1.022, 14.86], [5.349, 4.508, 5.542], [6.988, 3.467, 7.375], [8.937, 2.476, 10.634], [4.147, 1.017, 15.771], [10.188, 5.199, 8.78], [9.614, 4.097, 7.742], [1.056, 10.339, 12.421], [8.946, 6.193, 9.065], [3.477, 3.138, 6.706], [1.467, 7.721, 13.314], [4.702, 2.614, 8.788], [6.524, 2.224, 13.856], [6.546, 9.952, 18.117], [4.138, 2.831, 10.282], [4.295, 1.884, 7.403], [6.581, 4.216, 11.751], [2.595, 9.152, 6.358], [4.532, 5.652, 7.718], [8.241, 4.316, 5.409], [0.747, 9.041, 8.276], [2.842, 3.83, 10.251], [0.79, 8.744, 12.214], [7.805, 7.56, 11.087], [5.682, 5.937, 18.125], [8.18, 1.117, 6.371], [0.695, 7.567, 5.999], [9.844, 1.242, 8.381], [0.072, 10.287, 6.177], [0.232, 5.026, 5.528], [9.5, 0.344, 14.643], [2.716, 5.594, 5.942], [6.854, 4.629, 6.224], [5.634, 1.477, 6.591], [7.288, 1.22, 8.782], [7.557, 3.488, 18.602], [9.772, 1.103, 6.729], [9.062, 4.035, 18.302], [5.046, 8.304, 7.17], [3.22, 8.6, 8.9], [8.922, 6.119, 12.952], [7.62, 6.453, 9.946], [6.85, 6.189, 6.734], [1.797, 9.15, 9.534], [0.929, 5.877, 7.957], [10.278, 2.436, 5.931], [2.253, 0.938, 11.684], [7.044, 1.832, 7.286], [2.286, 8.914, 20.733], [3.723, 3.481, 22.469], [2.145, 6.928, 20.45], [2.474, 6.973, 24.055], [6.577, 5.228, 24.479], [5.89, 8.275, 15.671], [4.006, 10.57, 20.248], [1.328, 5.224, 24.481], [2.475, 3.475, 24.055], [4.937, 1.772, 20.892], [8.972, 3.475, 22.469], [7.474, 1.894, 20.679], [10.361, 1.324, 20.762], [10.386, 8.723, 22.951], [7.724, 3.476, 24.056], [5.764, 8.503, 18.14], [1.241, 3.337, 20.339], [1.33, 8.724, 24.475], [5.137, 8.727, 22.951], [6.251, 10.477, 22.665], [5.546, 5.218, 20.797], [0.795, 3.876, 15.645], [9.934, 3.345, 14.08], [1.33, 1.726, 24.478], [8.971, 6.978, 22.468], [2.282, 1.419, 20.163], [2.877, 1.148, 13.271], [0.313, 10.101, 16.106], [3.77, 5.229, 24.427], [5.678, 7.088, 19.847], [1.0, 6.972, 22.665], [3.553, 6.979, 19.088], [7.931, 6.998, 16.896], [5.41, 0.535, 18.655], [8.588, 0.401, 20.53], [9.181, 5.608, 18.741], [1.002, 3.476, 22.665], [3.721, 10.475, 22.467], [4.786, 3.382, 18.663], [10.387, 5.224, 22.952], [4.169, 3.892, 16.31], [9.458, 3.983, 16.708], [1.083, 10.279, 19.756], [5.078, 8.854, 20.796], [9.021, 1.729, 24.427], [2.473, 10.474, 24.052], [7.782, 9.691, 14.992], [2.51, 4.718, 19.774], [0.208, 10.613, 17.996], [10.387, 1.726, 22.951], [6.579, 1.726, 24.48], [7.723, 6.976, 24.054], [3.616, 5.11, 17.929], [3.772, 8.726, 24.426], [9.422, 6.93, 20.321], [3.771, 1.727, 24.42], [2.191, 10.043, 15.265], [9.018, 5.227, 24.424], [5.137, 5.227, 22.952], [7.574, 7.36, 20.032], [9.022, 8.726, 24.427], [8.971, 10.477, 22.47], [6.103, 3.314, 20.186], [6.251, 3.476, 22.666], [3.722, 6.976, 22.468], [6.58, 8.728, 24.478], [1.656, 2.047, 15.513], [0.998, 10.475, 22.665], [10.721, 5.314, 20.934], [5.139, 1.726, 22.949], [7.725, 10.476, 24.056], [6.25, 6.978, 22.664], [1.996, 6.034, 13.163], [6.278, 5.21, 12.988], [2.94, 9.906, 18.553], [5.506, 2.263, 16.896], [7.524, 8.286, 13.649], [4.621, 4.915, 14.425], [9.359, 8.767, 16.025], [9.724, 8.625, 12.474], [1.362, 8.3, 16.743], [7.903, 9.97, 18.963], [3.522, 8.702, 16.842], [10.004, 8.961, 20.774], [1.259, 4.945, 12.089], [10.325, 3.287, 19.026], [3.547, 6.152, 12.7], [3.917, 6.625, 16.392], [10.367, 6.798, 17.003], [6.314, 6.909, 16.654], [8.403, 4.784, 14.491], [7.013, 0.707, 13.708], [2.247, 4.945, 14.501], [9.422, 1.377, 12.429], [6.87, 0.067, 16.639], [7.348, 4.985, 10.587], [0.651, 7.3, 19.197]]}, "run_times": ["melt and quench of 2 cells with the learned potential PET-MAD, 64 runs (169 atoms): 2,076 to 7,426 s each on 4 vCPUs (AMD EPYC, Intel Xeon).", "r²SCAN relaxation, 126 runs (169 atoms): 527 to 4,284 s each on 16 vCPUs (AMD EPYC, Intel Xeon).", "HSE06 single point, 4 runs (169 atoms): 1,064 to 1,341 s each on 16 vCPUs (AMD EPYC, Intel Xeon).", "r²SCAN relaxation, with no result as it passed its time limit: 21,604 s on 16 vCPUs (Intel Xeon)."]}